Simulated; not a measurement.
{"step": "Ru(dmbd)(CO)3* → Ru(dmbd)(CO)2* + CO*", "abbreviations": {"dmbd": "2,3-dimethylbutadiene, C6H10"}, "face": "Ru(10-15)", "about": "Part of a network of reactions for the thermal atomic layer deposition of Ru on itself. The slab was cut from the crystal at rev-vdW-DF2's lattice (a = 2.711, c = 4.276 Å), and is 7.2 Å thick, with its lowest 50% of atoms held. It has narrow (0001) terraces, between steps of both close-packed sorts. In rev-vdW-DF2's tests of this slab with Cl, CO and an adatom, a finer k-mesh than the energies' moved an energy of adsorption by up to 0.01 eV (0.6%), a wider cell (where the site was the same) by 0.01 eV (0.6%), and more held layers by 0.13 eV (7.0%), where the percentages are of those energies' mean size.", "method": "Plane-wave PAW DFT in our DFT code. rev-vdW-DF2 made the structures and vibrations, from starts that learned potentials proposed, and r²SCAN+rVV10, optB88-vdW and RPBE are single points on those structures. optB88-vdW is close kin to rev-vdW-DF2, so their agreement shows little, and RPBE has no dispersion, so it binds large fragments too weakly. A star marks what is adsorbed. Each fragment is alone in its cell on a clean face, where a film that grows is crowded and rough. Energies are electronic, with no zero-point energy unless they say so. The slab is Ru100, with its lowest 50 atoms held, in a cell of 1.69 nm² by 27.5 Å, with a dipole correction. Its k-mesh is 2×2 shifted for structures and 2×2 shifted for energies, which are extrapolated from a Gaussian smearing of 0.2 eV. Each energy had a search for lower electronic states. rev-vdW-DF2's also tested for a magnet, and the other methods have spin only where it found one. Wavenumbers are with the slab held still, so by the reduced mass the stretch of a bond to one of its atoms is too low, by up to about half where that atom is much the lighter. Reactants and products are each at their lowest found, and apart, from runs that aren't among those timed here. For a metal complex that any cycle doses, a whole silane, H2, O2, O3 and N2O, that is only among the forms in which it lands from the gas. Free molecules and solids were relaxed in rev-vdW-DF2 too, in cells and meshes of their own, and each method has one cutoff for them and the slab. Atoms count as bonded within 1.22 times the sum of their covalent radii plus 0.1 Å, and hollows of different stacking aren't told apart.", "search": "The learned potential PET-MAD began 18 scans and 40 guesses with the bonds half made, and refined the lowest, which it also tried at 24 other places. Another learned potential climbed from 32 copies of the lowest tops. A second search began from a low pose of Ru(dmbd)(CO)3* that DFT had relaxed. DFT tried 5 of the lowest paths, and a lower one may exist. Moves between sites and conformers are taken to be faster than the step. One calculator jumped between all these structures, which is the likely cause of any warning on its trajectory's energy.", "known_errors": ["Against 15 barriers of small molecules on Ru, Rh, Ir and NiAl, derived from measurements (three are those of functionals that match molecular beams, one of them RPBE), the mean absolute error was 0.41 eV (46% of the mean size) in rev-vdW-DF2, 0.50 (55%) in r²SCAN+rVV10, 0.35 (39%) in optB88-vdW and 0.16 (18%) in RPBE. On average rev-vdW-DF2 put the 7 from the gas 0.56 eV (77%) too low, the 5 splittings on the surface 0.29 eV (31%) too low and the 3 recombinations 0.28 eV (22%) too high. In rev-vdW-DF2, 29 differences between them of over 0.2 eV (0.87 on average) were 58% off, and 86% had the right sign. So rev-vdW-DF2 missed our pass mark (0.2 eV and 25%, with differences under 50% off and 85% right in sign). RPBE met it. Trends between faces are barely tested. No measured case had a halogen, a precursor or a large ligand, or was on Mo or a silicide.", "In all 26 whole reactions that were checked against tabulated enthalpies (of metal halides, carbonyls and RuO₄), all four methods put the way from the gaseous precursor to the film too far uphill, by a mean 1.6 to 1.9 eV a molecule (47% to 57% of the mean size). Their spread doesn't show this error, and how it's shared among the steps is unknown.", "A random 162 steps were searched again on PET-MAD alone, about three times as hard and from another seed. In rev-vdW-DF2 its top was over 0.1 eV lower (about 14% of a typical barrier) in 24, and that much higher in 11. Only 10 of the lower ones were converged saddles that lead to the products, and those were at most 0.5 eV lower.", "As a test of the program alone, VASP made r²SCAN+rVV10 single points on the same structures for 1099 steps of smaller fragments without spin. Its barriers differed from our DFT code's by a mean 0.004 eV (0.6% of their mean size), and by at most 0.03."], "outcome": "The top is a saddle that was converged on DFT's forces, with a negative curvature along its mode. DFT relaxations from its two sides gave the structures before and after it. Those could stop at 0.05 eV/Å, so either may be a shelf and no true minimum.", "top_above_the_reactants_eV": {"rev-vdW-DF2": 0.03, "r²SCAN+rVV10": -0.04, "optB88-vdW": 0.09, "RPBE": 0.25, "range": "0.29 eV, 283% of their mean size (0.13 eV without RPBE)"}, "top_above_the_free_molecule_eV": {"rev-vdW-DF2": -4.82, "r²SCAN+rVV10": -5.64, "optB88-vdW": -4.58, "RPBE": -1.64, "range": "4.00 eV, 96% of their mean size (1.06 eV without RPBE)", "signs": "agree"}, "reaction_energy_eV": {"rev-vdW-DF2": -1.1, "r²SCAN+rVV10": -1.21, "optB88-vdW": -1.04, "RPBE": -1.01, "range": "0.20 eV, 18% of their mean size (0.17 eV without RPBE)", "signs": "agree"}, "rates": {"about": "By transition-state theory, at kT/h over the highest in free energy of the top and the two sides, with no tunnelling, diffusion or count of equivalent paths. Where two fragments meet, a constant is per site, and is to be multiplied by both coverages. The adsorbate's atoms vibrate harmonically on a rigid slab, with imaginary modes and those under 50 cm⁻¹ raised to that, which understates the entropy of what is loosely bound.", "°C": [200, 300, 400], "forward": {"rev-vdW-DF2_zero_point_change_to_the_top_eV": -0.05, "rev-vdW-DF2_prefactor_over_the_top_at_300_°C_per_s": "1.2e+12", "log10_rate_constant_per_s": {"rev-vdW-DF2": [12.4, 12.3, 12.3], "r²SCAN+rVV10": [13.0, 12.9, 12.8], "optB88-vdW": [11.7, 11.7, 11.8], "RPBE": [10.0, 10.4, 10.6], "range": [3.0, 2.5, 2.2], "range_without_RPBE": [1.3, 1.2, 1.0]}}, "backward": {"rev-vdW-DF2_zero_point_change_to_the_top_eV": 0.02, "rev-vdW-DF2_prefactor_over_the_top_at_300_°C_per_s": "1.8e+12", "log10_rate_constant_per_s": {"rev-vdW-DF2": [0.0, 2.1, 3.6], "r²SCAN+rVV10": [-0.5, 1.8, 3.3], "optB88-vdW": [0.0, 2.1, 3.6], "RPBE": [-1.3, 1.0, 2.7], "range": [1.3, 1.1, 0.9], "range_without_RPBE": [0.5, 0.3, 0.3]}}, "from_the_gas": {"about": "Of an ideal gas that is trapped at every collision, and then either leaves or takes this step, on 15 sites a nm².", "collisions_per_site_and_s_at_10_Pa": [4900.0, 4500.0, 4100.0], "log10_chance_per_collision": {"rev-vdW-DF2": [0.0, 0.0, 0.0], "r²SCAN+rVV10": [0.0, 0.0, 0.0], "optB88-vdW": [0.0, 0.0, 0.0], "RPBE": [0.0, 0.0, 0.0], "range": [0.0, 0.0, 0.0], "range_without_RPBE": [0.0, 0.0, 0.0]}}}, "in_rev-vdW-DF2": {"apart": {"Ru(dmbd)(CO)3*": "Ru to 5 Ru; C to 2 Ru (×2); C to 1 Ru (×2); O to 1 Ru (×2)", "Ru(dmbd)(CO)2*": "Ru to 5 Ru; C to 2 Ru (×2); C to 1 Ru (×4)", "CO*": "C to 3 Ru; O to 2 Ru"}, "along_the_path": {"before": {"eV_against_the_top_on_the_structures_mesh": -0.06, "parting_Ru1–O19_Å": 2.32, "bonded": "Ru to 5 Ru; C to 2 Ru (×2); C to 1 Ru (×2); C to 4 Ru; O to 1 Ru"}, "top": {"eV_against_the_top_on_the_structures_mesh": 0.0, "parting_Ru1–O19_Å": 2.57, "bonded": "Ru to 5 Ru; C to 2 Ru (×3); C to 1 Ru (×2); O to 1 Ru"}, "after": {"eV_against_the_top_on_the_structures_mesh": -0.19, "parting_Ru1–O19_Å": 4.05, "bonded": "Ru to 5 Ru; C to 2 Ru (×3); C to 1 Ru (×2); O to 1 Ru"}}, "at_the_top": {"bonds_to_the_slab_Å": {"Ru1–Ru(s)": [2.65, 2.67, 2.72, 2.78, 2.88], "C2–Ru(s)": [2.27, 2.37], "C5–Ru(s)": [2.15], "C18–Ru(s)": [2.02, 2.1], "C20–Ru(s)": [2.07], "C22–Ru(s)": [2.03, 2.41], "O23–Ru(s)": [2.25]}, "own_bonds_Å": {"C2–C5": 1.46, "C5–C6": 1.52, "Ru1–C10": 2.5, "C5–C10": 1.48, "Ru1–C11": 2.19, "C10–C11": 1.42, "C10–C14": 1.51, "C18–O19": 1.23, "Ru1–C20": 2.05, "C20–O21": 1.19, "Ru1–C22": 1.94, "C22–O23": 1.24}, "bader_charge_e": -1.39, "bader_charges_e": {"Ru1": 0.49, "C2": -0.25, "C5": -0.09, "C6": 0.03, "C10": -0.08, "C11": -0.13, "C14": -0.02, "C18": 0.52, "O19": -1.12, "C20": 0.71, "O21": -1.11, "C22": 0.51, "O23": -1.11}, "work_function_eV": {"clean": 4.87, "with_it": 4.58}, "d_band_centre_of_the_bonded_atoms_when_clean_eV": -1.44, "largest_move_of_a_slab_atom_Å": 0.14, "wavenumbers_cm-1": "57i 51 80 90 103 115 133 158 163 176 183 193 208 258 265 282 297 306 313 330 339 353 358 376 390 399 425 430 450 462 485 546 570 685 711 748 862 891 917 957 964 973 993 1011 1153 1195 1282 1320 1354 1367 1378 1385 1418 1427 1445 1459 1463 1484 1707 2607 2820 2895 2933 2970 2998 3022 3054 3055 3104", "structure_Å": "Ru1 0.00 0.00 0.81; C2 3.24 -1.47 1.81; H3 4.25 -1.86 2.05; H4 2.44 -2.14 2.12; C5 3.12 -0.04 2.06; C6 4.37 0.72 2.46; H7 4.48 0.73 3.56; H8 5.26 0.22 2.04; H9 4.39 1.76 2.10; C10 1.82 0.56 2.42; C11 0.68 -0.16 2.89; H12 0.78 -1.22 3.14; H13 -0.04 0.39 3.50; C14 1.80 2.06 2.65; H15 2.23 2.67 1.80; H16 2.47 2.33 3.49; H17 0.80 2.43 2.87; C18 -0.96 2.95 0.45; O19 -1.14 2.22 1.42; C20 -1.84 -0.69 1.37; O21 -2.59 -0.75 2.30; C22 0.51 -1.85 0.49; O23 0.47 -2.91 1.14; Ru(s) -0.55 1.10 -1.54; Ru(s) 0.74 -1.32 -1.45; Ru(s) -1.92 -1.17 -0.64; Ru(s) 1.50 2.15 -0.13; Ru(s) 2.74 -0.25 -0.04; Ru(s) 4.10 -2.60 -0.09; Ru(s) -1.85 3.42 -1.39; Ru(s) 0.16 4.52 -0.13; Ru(s) -0.56 -3.63 -0.73"}}, "notes": ["Whatever has over nine atoms other than H is in a wider cell than the rest. Each energy is taken against its own cell's clean slab.", "In r²SCAN+rVV10 the top lies below the reactants or the products, so the barrier is only the rise to the higher of those."], "doubts": ["Some of these results are doubtful; see the notes after them."], "notes_on_the_results": {"doubts": ["Ru(dmbd)(CO)2* is 0.18 eV higher in rev-vdW-DF2 in the lowest pose found with no bond past the usual limit.", "On PET-MAD the molecule broke as it landed in 18 of 112 tries, so it probably also has a faster way to split than this one."]}, "run_times": ["a search for a fragment's poses with the learned potential PET-MAD (123 atoms): 3,363 s on 16 vCPUs (Intel Xeon).", "a search for a step's saddles with the learned potential PET-MAD, 2 runs (123 atoms): 1,943 to 2,333 s each on 16 vCPUs (AMD EPYC, Intel Xeon).", "rev-vdW-DF2 search for a saddle and its ends in our DFT code, with the learned potential PET-MAD choosing the steps, 3 runs (123 atoms): 1,551 to 3,871 s each on 16 vCPUs (AMD EPYC, Intel Xeon).", "rev-vdW-DF2 relaxation of a slab in our DFT code (100 atoms): 60 s on 16 vCPUs (AMD EPYC).", "rev-vdW-DF2 single point on a slab in our DFT code, with a search for lower electronic states, 3 runs (100 to 123 atoms): 54 to 940 s each on 16 vCPUs (AMD EPYC).", "r²SCAN+rVV10 single point on a slab in our DFT code, with a search for lower electronic states, 2 runs (100 to 123 atoms): 373 to 431 s each on 16 vCPUs (AMD EPYC).", "optB88-vdW single point on a slab in our DFT code, with a search for lower electronic states, 2 runs (100 to 123 atoms): 97 to 125 s each on 16 vCPUs (AMD EPYC).", "RPBE single point on a slab in our DFT code, with a search for lower electronic states, 2 runs (100 to 123 atoms): 74 to 89 s each on 16 vCPUs (AMD EPYC, Intel Xeon).", "searches for saddles and their ends with a learned potential, and not DFT (123 atoms): 49 s on one shared H100.", "rev-vdW-DF2 force constants of an adsorbate by finite differences in our DFT code, 4 runs (123 atoms): 1,496 to 5,296 s each on 16 vCPUs (AMD EPYC, Intel Xeon)."]}